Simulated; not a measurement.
{"material": "amorphous Sn₄₉In₃₅Ge₁₆ oxide", "nominal_atomic_percent": {"Ge": 5.66, "In": 12.39, "O": 64.6, "Sn": 17.35}, "how_its_cells_were_made": "The learned potential PET-MAD-S 1.6 cooled 6 melts of about 98 atoms (starting temperature 3500 to 4000 K) at 77 to 89 K/ps, with its pressure corrected to DFT's, to 45% of their starting temperature, and then to 300 K in a few ps. VASP, in r²SCAN+rVV10 without spin, then relaxed each glass's atoms and volume at 0 K. Springs kept the hot anions from pairing. So fast a quench leaves more disorder than a real glass has, and the composition may really crystallise or unmix.", "cell": "Number 3 of 6. One cell's values scatter about the glass's.", "atoms_in_the_cell": {"Ge": 6, "In": 12, "O": 64, "Sn": 17}, "structure": {"method": "A learned potential's quench, last relaxed in r²SCAN+rVV10 by our DFT code.", "cubic_cell_side_angstrom": 10.791, "positions_angstrom": {"Ge": [[7.99, 10.56, 4.27], [2.2, 0.28, 10.7], [1.8, 10.08, 4.0], [0.05, 6.76, 6.32], [5.53, 8.81, 6.71], [3.4, 3.84, 6.05]], "In": [[1.33, 8.12, 1.69], [6.92, 3.74, 10.52], [10.09, 10.54, 1.98], [9.36, 4.51, 8.31], [7.74, 7.31, 4.28], [5.19, 1.28, 0.97], [6.7, 8.86, 1.0], [8.57, 2.82, 2.55], [0.65, 3.23, 0.42], [10.38, 7.76, 9.44], [0.3, 1.86, 5.0], [5.05, 1.2, 5.65]], "O": [[4.88, 2.59, 9.79], [0.28, 5.34, 5.38], [8.15, 2.52, 9.18], [10.64, 1.71, 6.96], [4.71, 2.79, 2.37], [9.42, 7.64, 5.79], [6.53, 2.1, 6.91], [3.69, 0.4, 4.17], [8.6, 0.03, 8.47], [6.25, 10.79, 4.37], [5.8, 10.42, 7.29], [4.82, 4.32, 7.24], [8.47, 9.16, 3.42], [2.89, 8.96, 3.15], [3.66, 10.32, 9.98], [5.38, 10.2, 1.77], [3.11, 0.9, 1.4], [4.45, 8.47, 5.34], [8.53, 5.12, 10.14], [7.33, 4.55, 1.8], [8.27, 7.96, 8.71], [7.4, 5.28, 7.82], [3.3, 6.27, 8.59], [9.02, 0.92, 3.42], [0.08, 3.38, 9.19], [7.12, 8.67, 5.92], [10.51, 9.03, 7.76], [7.23, 2.03, 0.99], [10.2, 3.26, 3.83], [10.17, 4.44, 1.53], [1.6, 7.67, 6.34], [8.74, 3.49, 6.52], [9.22, 6.26, 3.14], [1.89, 3.64, 2.28], [1.5, 6.24, 2.67], [2.44, 3.7, 7.65], [5.54, 5.23, 10.02], [1.2, 0.9, 3.34], [5.52, 7.18, 7.41], [8.53, 9.98, 0.64], [7.17, 3.03, 4.16], [3.65, 1.32, 7.32], [5.5, 8.17, 9.95], [2.27, 2.79, 5.01], [8.7, 0.06, 5.89], [7.45, 7.11, 0.38], [6.57, 5.55, 4.84], [10.59, 6.19, 7.98], [4.77, 3.23, 5.01], [2.6, 4.54, 10.64], [10.4, 7.28, 0.62], [3.15, 5.47, 5.42], [2.03, 1.99, 10.21], [3.61, 8.82, 7.67], [6.14, 7.96, 2.97], [4.57, 5.58, 2.66], [9.92, 1.61, 0.79], [3.04, 7.3, 0.74], [1.41, 0.2, 8.74], [0.38, 9.23, 3.24], [6.28, 0.31, 10.09], [1.42, 10.42, 5.69], [1.0, 10.03, 0.65], [1.63, 8.37, 9.29]], "Sn": [[6.75, 6.69, 9.19], [8.5, 1.65, 7.28], [6.74, 4.11, 6.27], [0.1, 5.05, 3.42], [2.99, 5.37, 1.6], [2.93, 2.08, 3.1], [1.64, 9.47, 7.48], [4.89, 0.75, 8.75], [8.86, 5.98, 1.16], [4.84, 9.38, 3.51], [8.67, 9.15, 7.13], [3.54, 8.03, 9.71], [8.29, 0.86, 10.38], [1.34, 2.13, 8.26], [3.52, 6.9, 6.66], [5.86, 4.27, 3.31], [3.92, 4.37, 9.11]]}}, "density": {"method": "The volume that VASP's r²SCAN+rVV10 gave after the learned potential's quench.", "known_error": "It was 4% from the measured density (root mean square) in 45 oxide glasses and dense films.", "g_per_cm3": 6.42}, "thermal_conductivity": {"method": "Calculated by the harmonic theory of Allen and Feldman, in r²SCAN+rVV10 without spin, by our plane-wave PAW DFT code. That relaxed the cell's atoms again at its volume, to 0.003 eV/Å, and found its force constants by perturbation theory, at 500 eV and Γ. They were interpolated to 4×4×4 wavevectors, with the long-ranged forces of the Born charges. A mode's diffusivity sums its couplings to the others by the heat flux, and we gave that sum's delta function a Gaussian's standard deviation of 1.1 meV, which is four spacings of the lower half of the modes. The modes have Bose–Einstein statistics, and the structure is frozen at every temperature. Anharmonicity, the long free paths of sound waves, any electrons' heat and a film's interfaces are left out.", "known_error": "It usually reads low, and it failed its check on films. For about 55 bulk oxide glasses at room temperature, it gave a median 0.8 of the measured value, and 0.65 to 1.1 for eight in ten. About a quarter of those were measured as diffusivities, which we multiplied by our own heat capacities. For 19 oxide and nitride films the median was 0.8 too, but that range was 0.5 to 1.6, and it predicted the changes between one laboratory's films no better than assuming none. In–Zn and In–Ga–Zn oxides read 0.45 to 0.75, and no oxide of Hf or Zr could be checked. Other temperatures are nearly unchecked, and the cold values can be much lower still, as Si₃N₄'s was at 100 K.", "at_300_k_w_per_m_k": 0.757, "along_x_y_and_z_at_300_k_w_per_m_k": [0.759, 0.738, 0.773], "by_temperature_w_per_m_k": {"100 K": 0.425, "150 K": 0.558, "200 K": 0.649, "250 K": 0.712, "300 K": 0.757, "400 K": 0.811, "500 K": 0.841, "600 K": 0.859}}, "dielectric_response": {"method": "Perturbation theory in r²SCAN+rVV10 by our DFT code, on a shifted 2×2×2 mesh, with the ions' part from the harmonic modes at Γ. One soft mode can dominate that part in a cell.", "known_error": "These weren't themselves checked against measurements. In 356 oxide cells both constants were a median 2% above those of a method in VASP, whose static constant erred by about 25% against measured oxides. That one was 1.6 to 1.8 times too high for five of nine films with much La or Zr, and only 0.4 to 0.6 of the four highest measured constants, those of Nb₂O₅, SrTa₂O₆, LaLuO₃ and a bismuth borate.", "electronic_dielectric_constant": 4.14, "static_dielectric_constant": 14.2, "mean_born_charges_e": {"Ge": 3.57, "In": 3.37, "O": -2.06, "Sn": 4.1}}, "run_times": ["r²SCAN+rVV10 relaxation, perturbation theory with a field and Allen–Feldman sums in our DFT code (99 atoms): 725 s on 16 vCPUs (AMD EPYC)."]}